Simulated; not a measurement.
{"formula": "YPd9Zn2", "space_group": "P4/mmm", "property": "electric field gradients and quadrupole couplings", "method": {"name": "r²SCAN", "program": "our DFT code", "known_error": "In our tests on 74 crystals, 83 quadrupole couplings of various elements lay typically 10% from the measured ones, and within 25% four times in five, though small ones can be far off."}, "notes": ["The gradients are for atoms at rest. Vzz is the tensor's principal value of largest size. A coupling is the size of eQVzz/h, for the isotope's tabulated quadrupole moment Q (Stone, IAEA, INDC(NDS)-0833, 2021). A site's number counts its element's sites in the structure's order."], "caution": "Some of these results are doubtful; see the notes after them.", "structure": {"cell": {"a": 3.998, "c": 11.596}, "sites": [["Y", "1a", 0, 0, 0], ["Pd", "1c", 0.5, 0.5, 0], ["Pd", "2e", 0, 0.5, 0.5], ["Pd", "2h", 0.5, 0.5, 0.34], ["Pd", "4i", 0, 0.5, 0.1824], ["Zn", "2g", 0, 0, 0.3434]], "relaxed_in": "r²SCAN", "starting_structure": "a calculated one from the Alexandria database"}, "values": {"sites": {"Y": {"Vzz_1e21_V_per_m2": -1.12, "asymmetry": 0.0}, "Pd1": {"Vzz_1e21_V_per_m2": -13.7, "asymmetry": 0.0, "isotope": "105Pd", "quadrupole_coupling_size_MHz": 219, "highest_NQR_line_MHz": 65.8}, "Pd2": {"Vzz_1e21_V_per_m2": 1.92, "asymmetry": 0.25, "isotope": "105Pd", "quadrupole_coupling_size_MHz": 30.6, "highest_NQR_line_MHz": 9.07}, "Pd3": {"Vzz_1e21_V_per_m2": 0.18, "asymmetry": 0.0, "isotope": "105Pd", "quadrupole_coupling_size_MHz": 2.93, "highest_NQR_line_MHz": 0.878}, "Pd4": {"Vzz_1e21_V_per_m2": -5.59, "asymmetry": 0.39, "isotope": "105Pd", "quadrupole_coupling_size_MHz": 89.3, "highest_NQR_line_MHz": 26.0}, "Zn": {"Vzz_1e21_V_per_m2": -0.32, "asymmetry": 0.0, "Vzz_axis": "along c", "isotope": "67Zn", "quadrupole_coupling_size_MHz": 0.944, "highest_NQR_line_MHz": 0.283}}}, "ground_state": {"method": "r²SCAN", "program": "our DFT code", "energy_above_hull_meV_per_atom": 47, "magnetic_order": "none"}, "notes_on_the_results": {"notes": ["The gradient at Pd1, Pd2, Pd3 and Pd4 is what is left of large parts that cancel. In our repeats of gradients over 0.3 × 10²¹ V/m² that passed our other checks, our DFT code's and VASP's sizes differed by over a quarter at 3 of 36 sites of Pd and 12 of 55 of Pt.", "At Y, Pd1, Pd2, Pd3 and Pd4, a coarser mesh of k-points may change the gradient by up to a quarter, or by 0.04 × 10²¹ V/m² where it is small."]}, "run_times": {"this_property": ["Our DFT code, r²SCAN single point with electric field gradients (12 atoms, 968 k-points): 11 s on 16 vCPUs (AMD EPYC).", "Our DFT code, r²SCAN single point with electric field gradients (12 atoms, 486 k-points): 21 s on 4 vCPUs (AMD EPYC).", "Together these used 4.3 vCPU-minutes."]}}